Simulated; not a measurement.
{"formula": "NaAsS2", "space_group": "P2_1/c", "property": "relaxed structure and ground state", "method": {"name": "OFR2", "program": "VASP 6.6.1", "in_general": "The crystal is relaxed with density functional theory in VASP, a plane-wave PAW code, using OFR2, a meta-GGA functional that takes the density's Laplacian in place of the orbitals' kinetic energy, with spin. DFT starts from a learned potential's guess (PET-MAD or PET-OMat) where that lies near the starting structure, and from the starting structure too where the guess goes far. A few collinear magnetic orders are tried wherever a moment survives, and the relaxation keeps the starting symmetry unless such an order lowers it. All this is at 0 K, for perfectly ordered crystals, without zero-point energy, spin–orbit coupling, a Hubbard U or long-range dispersion forces. VASP gives the energies, forces and stresses, and our own optimiser moves the atoms and the cell, with the stress corrected for the finite cutoff. In our tests 14 of 17 magnets with up to four atoms gave a result, for 4 to 38 core-hours each, and most larger ones hadn't after three hours on 16 CPUs. Its stress missed its energy's slope by enough to move the volumes of elemental H, Mn and Fe by 4 to 5%, and its forces on Zr were noisy by up to 0.08 eV/Å. Two elements that it doesn't take here converged in it to energies that seem too low by over 0.1 eV per atom, and a compound could do the same.", "caveats": ["In our tests this functional took one or more elements, which it isn't run on, to energies that seem too low by over 0.1 eV per atom. A compound could do the same."]}, "values": {"volume_Å3_per_atom": 22.66, "density_g_per_cm3": 2.97, "formation_energy_eV_per_atom": -0.645, "band_gap_eV": 1.33, "least_direct_gap_eV": 1.41, "magnetic_order": "none"}, "structure": {"cell": {"a": 5.769, "b": 11.356, "c": 5.536, "beta": 91.02}, "sites": [["Na", "4e", -0.0023, 0.1241, 0.2621], ["As", "4e", 0.4436, 0.1441, 0.7537], ["S", "4e", 0.0673, 0.1259, 0.7645], ["S", "4e", 0.4948, 0.6566, 0.1653]], "relaxed_in": "OFR2", "starting_structure": "a measured one from the Crystallography Open Database", "before_relaxation": {"space_group": "P2_1/c", "cell": {"a": 5.859, "b": 11.291, "c": 5.569, "beta": 92.95}, "sites": [["Na", "4e", 0.0095, 0.1246, 0.2687], ["As", "4e", 0.4606, 0.1416, 0.7779], ["S", "4e", 0.0922, 0.1242, 0.7753], ["S", "4e", 0.4768, 0.6607, 0.1303]]}}, "measured": ["Measured at an unlisted temperature: a = 5.859 Å, b = 11.291 Å, c = 5.569 Å and β = 92.95° (Palazzi and Jaulmes, Acta Crystallographica B 33, 908, 1977; COD 2107325). The relaxed volume is 1.4% smaller. In the measured cell, the relaxed fractional coordinates put every atom within 0.23 Å of its measured place."], "notes_on_the_results": {"notes": ["Relaxed NaAsS₂: space group P2_1/c, 16 atoms in the primitive cell, 22.66 Å³ per atom, 2.97 g/cm³", "Neighbours: Na has 6 S at 2.79 to 2.97 Å [NaS₆ octahedron, angles 75 to 107°]. As has 3 S (1 at 2.18, 1 at 2.33 and 1 at 2.36 Å) [AsS₃ trigonal pyramid]. S1 has 1 As at 2.18 Å and 4 Na (1 at 2.79, 1 at 2.80 and 2 at 2.87 Å). S2 has 2 As at 2.33 and 2.36 Å (103° apart) and 2 Na at 2.90 and 2.97 Å. The shortest Na–Na distance is 3.86 Å.", "DFT ends in this structure both from the starting structure and from a learned potential's guess.", "Formation energy: −0.645 eV per atom, from bcc Na (space group Im-3m), grey As (space group R-3m) and orthorhombic S₈ (space group Fddd).", "Magnetism: no moments survive from a start with parallel spins.", "Band gap (OFR2): 1.33 eV, indirect, from a point near k = (0.28, 0, −0.25) to the zone-boundary point k = (0.5, 0, 0). The least direct gap is 1.41 eV, at the zone-boundary point k = (0.5, 0, 0). Here k is in the reciprocal axes of the conventional cell."]}, "run_times": {"this_calculation": ["VASP, OFR2 single point, 3 runs (16 atoms): from 2.2 min (16 k-points, spin-polarised, light settings) to 4.7 min (60 k-points) on 16 vCPUs (Intel Xeon), summing to 9.5 min.", "The learned potential PET-OMat, finite-difference Hessian to precondition DFT's relaxation, 3 runs (16 atoms): 9 to 10 s each on 4 vCPUs, summing to 28 s.", "VASP, OFR2 relaxation, 3 runs (16 atoms): from 7.8 min (8 k-points, 4 steps) to 11 min (16 k-points, 5 steps) on 16 vCPUs, summing to 30 min.", "VASP, OFR2 single point with band energies (16 atoms, 24 k-points, bands at 99 k-points): 7.5 min on 16 vCPUs (Intel Xeon).", "Together these used 12 vCPU-hours."]}}